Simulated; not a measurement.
{"material": "amorphous Ta₅₉Ba₂₃Si₁₈ oxide", "nominal_atomic_percent": {"Ba": 7.5, "O": 67.37, "Si": 5.87, "Ta": 19.25}, "how_its_cells_were_made": "The learned potential PET-MAD-S 1.6 cooled 6 melts of about 104 atoms (starting temperature 4000 to 4500 K) at 88 to 99 K/ps, with its pressure corrected to DFT's, to 45% of their starting temperature, and then to 300 K in a few ps. VASP, in r²SCAN+rVV10 without spin, then relaxed each glass's atoms and volume at 0 K. Springs kept the hot anions from pairing. So fast a quench leaves more disorder than a real glass has, and the composition may really crystallise or unmix.", "cell": "Number 6 of 6. One cell's values scatter about the glass's.", "atoms_in_the_cell": {"Ba": 8, "O": 70, "Si": 6, "Ta": 20}, "structure": {"method": "A learned potential's quench, last relaxed in r²SCAN+rVV10 by our DFT code.", "cubic_cell_side_angstrom": 11.727, "positions_angstrom": {"Ba": [[10.71, 11.37, 3.95], [7.4, 9.09, 3.21], [8.9, 4.55, 1.24], [0.59, 2.6, 7.32], [4.32, 7.43, 8.23], [0.75, 9.51, 8.04], [6.01, 3.91, 10.49], [2.98, 3.71, 3.72]], "O": [[4.35, 11.1, 10.41], [2.98, 11.46, 0.59], [6.04, 9.72, 11.65], [6.81, 2.82, 3.08], [10.04, 6.79, 0.12], [1.81, 3.6, 0.49], [10.82, 3.03, 11.71], [3.44, 8.73, 4.07], [7.4, 2.21, 5.45], [9.92, 10.33, 8.6], [0.83, 5.52, 7.54], [3.79, 8.43, 10.74], [0.87, 4.72, 9.97], [7.7, 4.88, 6.17], [7.05, 5.82, 3.43], [10.24, 4.1, 6.38], [11.52, 3.68, 2.61], [0.8, 7.73, 11.71], [3.28, 3.81, 8.55], [8.17, 2.5, 10.98], [8.06, 10.87, 10.35], [5.66, 0.32, 5.81], [11.18, 11.47, 6.69], [4.66, 10.56, 2.14], [2.05, 1.69, 2.36], [3.05, 8.56, 1.31], [4.51, 5.58, 3.09], [1.58, 2.1, 9.57], [9.24, 8.97, 1.6], [3.44, 5.39, 10.78], [5.37, 3.9, 5.23], [5.99, 9.36, 8.62], [2.8, 1.79, 5.84], [9.89, 8.97, 4.5], [1.97, 7.08, 9.43], [10.55, 9.66, 11.04], [5.04, 2.16, 7.31], [2.22, 7.78, 6.61], [10.27, 0.47, 10.92], [0.15, 10.01, 1.42], [11.51, 6.92, 5.33], [2.17, 10.99, 3.6], [11.22, 0.82, 1.62], [5.41, 7.57, 2.16], [6.3, 5.19, 0.99], [7.53, 11.7, 3.45], [1.19, 1.12, 11.68], [1.27, 10.89, 10.3], [4.57, 1.23, 3.4], [8.13, 5.42, 10.52], [11.45, 7.66, 2.78], [10.14, 1.32, 8.53], [10.01, 3.83, 9.12], [3.25, 5.21, 6.22], [9.07, 4.1, 3.93], [3.07, 0.33, 8.34], [0.85, 4.36, 5.12], [3.73, 2.19, 10.88], [2.61, 6.18, 1.39], [2.22, 6.44, 4.02], [2.97, 10.58, 5.99], [5.6, 5.14, 8.01], [8.58, 8.41, 9.92], [11.13, 6.89, 9.31], [11.06, 2.0, 4.84], [8.94, 6.23, 8.11], [8.44, 0.16, 7.0], [6.29, 0.48, 8.79], [0.8, 9.26, 4.74], [7.67, 2.91, 8.05]], "Si": [[9.28, 9.89, 10.04], [0.76, 6.05, 9.06], [2.36, 9.75, 4.69], [11.25, 8.18, 4.34], [9.94, 11.7, 7.66], [5.87, 5.99, 2.27]], "Ta": [[8.94, 4.46, 7.62], [6.42, 1.24, 4.05], [11.69, 11.32, 0.05], [4.23, 9.87, 0.36], [7.16, 4.21, 4.53], [1.54, 6.24, 5.86], [2.63, 0.67, 10.32], [6.21, 10.6, 9.86], [9.8, 2.26, 10.29], [3.81, 0.55, 6.64], [3.42, 7.22, 2.77], [10.86, 8.33, 1.09], [10.89, 3.73, 4.49], [4.49, 4.06, 7.08], [6.97, 1.37, 7.25], [0.48, 2.47, 1.28], [2.51, 7.16, 11.46], [3.27, 0.22, 2.45], [9.32, 6.7, 10.03], [2.49, 3.76, 10.41]]}}, "density": {"method": "The volume that VASP's r²SCAN+rVV10 gave after the learned potential's quench.", "known_error": "It was 4% from the measured density (root mean square) in 45 oxide glasses and dense films.", "g_per_cm3": 6.18}, "thermal_conductivity": {"method": "Calculated by the harmonic theory of Allen and Feldman, in r²SCAN+rVV10 without spin, by our plane-wave PAW DFT code. That relaxed the cell's atoms again at its volume, to 0.003 eV/Å, and found its force constants by perturbation theory, at 500 eV and Γ. They were interpolated to 4×4×4 wavevectors, with the long-ranged forces of the Born charges. A mode's diffusivity sums its couplings to the others by the heat flux, and we gave that sum's delta function a Gaussian's standard deviation of 1 meV, which is four spacings of the lower half of the modes. The modes have Bose–Einstein statistics, and the structure is frozen at every temperature. Anharmonicity, the long free paths of sound waves, any electrons' heat and a film's interfaces are left out.", "known_error": "It usually reads low, and it failed its check on films. For about 55 bulk oxide glasses at room temperature, it gave a median 0.8 of the measured value, and 0.65 to 1.1 for eight in ten. About a quarter of those were measured as diffusivities, which we multiplied by our own heat capacities. For 19 oxide and nitride films the median was 0.8 too, but that range was 0.5 to 1.6, and it predicted the changes between one laboratory's films no better than assuming none. In–Zn and In–Ga–Zn oxides read 0.45 to 0.75, and no oxide of Hf or Zr could be checked. Other temperatures are nearly unchecked, and the cold values can be much lower still, as Si₃N₄'s was at 100 K.", "at_300_k_w_per_m_k": 0.526, "along_x_y_and_z_at_300_k_w_per_m_k": [0.498, 0.519, 0.56], "by_temperature_w_per_m_k": {"100 K": 0.292, "150 K": 0.379, "200 K": 0.442, "250 K": 0.49, "300 K": 0.526, "400 K": 0.574, "500 K": 0.603, "600 K": 0.621}}, "dielectric_response": {"method": "Perturbation theory in r²SCAN+rVV10 by our DFT code, on a shifted 2×2×2 mesh, with the ions' part from the harmonic modes at Γ. One soft mode can dominate that part in a cell.", "known_error": "These weren't themselves checked against measurements. In 356 oxide cells both constants were a median 2% above those of a method in VASP, whose static constant erred by about 25% against measured oxides. That one was 1.6 to 1.8 times too high for five of nine films with much La or Zr, and only 0.4 to 0.6 of the four highest measured constants, those of Nb₂O₅, SrTa₂O₆, LaLuO₃ and a bismuth borate.", "electronic_dielectric_constant": 3.5, "static_dielectric_constant": 14.3, "mean_born_charges_e": {"Ba": 2.83, "O": -2.22, "Si": 3.57, "Ta": 5.56}}, "run_times": ["r²SCAN+rVV10 relaxation, perturbation theory with a field and Allen–Feldman sums in our DFT code (104 atoms): 681 s on 16 vCPUs (AMD EPYC)."]}